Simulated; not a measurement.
{"formula": "ZrTaGaC", "space_group": "P-6m2", "property": "relaxed structure and formation energy", "method": {"name": "r²SCAN", "program": "dft", "known_error": "On alloys and other crystals with few anions or none in our tests, it missed measured formation enthalpies by 0.05 eV per atom and volumes by 1.5% on average. Its competing phases and elements may have used any of our builds. Put on one zero, their energies agreed within 0.13 meV per atom in nine of ten, but about one magnetic run in fifty ended in another state."}, "notes": ["A learned potential took the relaxation's first steps, and DFT finished it. No distortion of lower symmetry was looked for, except any that an order of spins or orbitals brings, so the crystal may be unstable against one.", "The values with spin–orbit coupling rest on a further run, with no atom moved. All the others leave it out.", "The hull is built from a list of measured and predicted phases of these elements, in the same method. Most of those were relaxed by a learned potential and then loosely by DFT, which in a few left the potential's cell as it was.", "In our tests the cohesive energies of 22 transition metals missed by 0.4 eV per atom on average, and a compound carries its elements' errors in proportion.", "The states at the Fermi level are averaged over about 0.1 eV.", "A label such as Ga1 counts that element's sites, in the structure's order.", "The formation energy is relative to ω-Zr (lower in r²SCAN than its usual form), bcc Ta, α-Ga and graphite.", "Our list of phases has no other structure of this formula, so none was compared."], "values": {"formation_energy_eV_per_atom": -0.715, "energy_above_hull_meV_per_atom": 46, "cohesive_energy_eV_per_atom": 6.74, "band_gap_eV": 0.0, "states_at_fermi_level_per_eV_per_atom": 0.34, "unenhanced_sommerfeld_coefficient_mJ_per_K2_per_mol_of_atoms": 0.81, "density_g_per_cm3": 9.55, "volume_Å3_per_atom": 15.39, "magnetic_order": "none", "formation_energy_with_spin_orbit_eV_per_atom": -0.715, "band_gap_with_spin_orbit_eV": 0.0, "states_at_fermi_level_with_spin_orbit_per_eV_per_atom": 0.35, "dimensions_of_bonding": 3, "is_polar": false, "nearest_neighbours_Å": {"Ta–C": 2.19, "Zr–C": 2.28, "Ta–Ga": 2.81, "Zr–Ga": 2.94}, "neighbours": {"Zr": "3 C at 2.28 Å, 3 Ga at 2.94 Å, 3 Ta at 3.12 Å and 6 Zr at 3.20 Å", "Ta": "3 C at 2.19 Å, 3 Ga at 2.81 Å, 3 Zr at 3.12 Å and 6 Ta at 3.20 Å", "Ga1": "6 Ta at 2.81 Å and 6 Ga at 3.20 Å [anticuboctahedron]", "Ga2": "6 Zr at 2.94 Å and 6 Ga at 3.20 Å [anticuboctahedron]", "C": "3 Ta at 2.19 Å and 3 Zr at 2.28 Å [CTa₃Zr₃ octahedron]"}, "lowest_mixture_of_other_formulas": [{"formula": "Zr3Ga5", "space_group": "Cmcm", "share_of_atoms": 0.4, "formation_energy_eV_per_atom": -0.673, "structure_is_from": "the Materials Project"}, {"formula": "Ta2C", "space_group": "P-3m1", "share_of_atoms": 0.3, "formation_energy_eV_per_atom": -0.698, "structure_is_from": "the Materials Project"}, {"formula": "Zr2TaC3", "space_group": "C2/m", "share_of_atoms": 0.3, "formation_energy_eV_per_atom": -0.94, "structure_is_from": "our own calculations"}], "energy_above_that_mixture_meV_per_atom": 46}, "structure": {"cell": {"a": 3.204, "c": 13.848}, "sites": [["Zr", "2g", 0, 0, 0.3348], ["Ta", "2h", "1/3", "2/3", 0.153], ["Ga", "1a", 0, 0, 0], ["Ga", "1d", "1/3", "2/3", 0.5], ["C", "2i", "2/3", "1/3", 0.2383]], "relaxed_in": "r²SCAN", "before_relaxation": {"source": "a calculated one from the Open Quantum Materials Database", "space_group": "P-6m2", "cell": {"a": 3.212, "c": 13.951}, "sites": [["Zr", "2g", 0, 0, 0.3351], ["Ta", "2h", "1/3", "2/3", 0.154], ["Ga", "1a", 0, 0, 0], ["Ga", "1d", "1/3", "2/3", 0.5], ["C", "2i", "2/3", "1/3", 0.2391]]}}, "notes_on_the_results": {"notes": ["Through its 3 C, Zr shares edges with 3 Ta, and corners with 6 Zr (Zr–C–Zr 89°) and 3 Ta. Through its 3 C, Ta shares edges with 3 Zr, and corners with 3 Zr and 6 Ta (Ta–C–Ta 94°). That count leaves out Ga.", "No lower state came from starting with parallel or opposed spins."]}, "run_times": {"relaxation_and_ground_state": ["The learned potential PET-MAD, first guess at the structure, which DFT may not use (8 atoms): 16 s on 4 vCPUs (Intel Xeon).", "r²SCAN single point, 11 runs: from 8 s (8 atoms, 432 k-points, light settings) to 48 s (16 atoms, 242 k-points, spin-polarised, light settings) on 4 vCPUs (Intel Xeon), summing to 3.9 min.", "r²SCAN single point, 2 runs (16 atoms, spin-polarised, light settings): 18 s (288 k-points) and 34 s (216 k-points) on 16 vCPUs.", "r²SCAN relaxation (8 atoms, 432 k-points, 7 steps): 36 s on 4 vCPUs (Intel Xeon).", "r²SCAN single point with band energies (8 atoms, 432 k-points, bands at 150 k-points): 46 s on 4 vCPUs (Intel Xeon).", "r²SCAN single point with density of states (8 atoms, 243 k-points, 1,944-point k-mesh for the density of states): 34 s on 4 vCPUs (Intel Xeon).", "r²SCAN+SOC single point with density of states (8 atoms, 243 k-points, 1,944-point k-mesh for the density of states): 18 s on 16 vCPUs (AMD EPYC).", "Together these used 43 vCPU-minutes."]}}